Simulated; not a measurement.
{"material": "A free film of wurtzite (P6₃mc) AlN with (0001) faces, 10 layers of cations thick, at its crystal's own lattice, bare", "series": ["A free film of wurtzite (P6₃mc) AlN with (0001) faces, at its crystal's own lattice, bare. What changes is the thickness.", "A free film of a compound in the phase wurtzite (P6₃mc) with (0001) faces, 10 layers of cations thick, at its crystal's own lattice, bare. What changes is the compound."], "method": "Plane-wave PAW DFT in VASP 6.6.1, with static nuclei and a 600 eV cutoff, on a neutral periodic film of Al10N10 with 14 Å of vacuum and a dipole correction. It was cut from the crystal's r²SCAN+rVV10 structure (indexed on a cell of 3.102, 3.102 and 4.970 Å at 90.0°, 90.0° and 120.0°), with a face of 3.102 × 3.102 Å at 60.0°. Energies are on a 5×5 k-mesh. There is no vibrational energy, substrate or electrode. The learned potential PET-MAD, with an electrostatic term of ours, relaxed 164 arrangements of a face on 1 cut between the layers of cations, with the inside held, and then 25 whole films. With its steps, r²SCAN+rVV10 relaxed 2 structures, and this is the lowest that keeps the phase. The others ended +0.87 eV from it. One that only DFT keeps may have little or no barrier against leaving its phase. No larger cell was searched, and no other phase unless the film fell into it. Every atom was free, with no symmetry. The other functionals' values are single points on that structure and on its crystal's. By our own marks, a film keeps its phase if at most a twentieth of its middle layers' bonds break, as few are new, and as vectors they lie within 0.28 Å of the crystal's on average. A bond that moves by over 1.2 Å counts as broken.", "known_errors": ["r²SCAN+rVV10's bare surface energies, as means over Wulff shapes, against 17 measured on oxides, nearly all by calorimetry on powders: 28% off on average (our mark is 25%), and 7 are too large in size; the changes between them are 79% off (mark 50%), and 37 of 49 go the right way. This missed our marks. The measurements disagree too: monoclinic ZrO2 has 3.45 J/m² by its heat of solution (Radha et al., 2009), and 1.93 by that of adsorbing water (Drazin and Castro, 2015).", "r²SCAN+rVV10's shifts of the outer atoms, against 18 from diffraction on TiO2, Al2O3, MgO and ZnO: 64% off on average (our mark is 40%), and 12 are too large in size; 16 of 18 have the right sign. This missed our marks.", "The crystals' ionisation energies in HSE06, one-shot or self-consistent, against 9 from photoemission on oxides and GaN: 7% off on average (our mark is 10%), and 3 are too large in size; the changes between them are 71% off (mark 50%), and 24 of 27 go the right way. This missed our marks.", "A search with twice the effort, from another seed, found a lower form, by over 0.02 J/m², in 0 of 40 bare films that keep their phase. The largest gain was 0.00 J/m², or 0% of their mean surface energy.", "The records give the forms so found, but a film with no such start may have missed as much.", "In PBEsol, Quantum ESPRESSO's energies for each area differ from VASP's by 1.1% on average, in 82 of our bare films.", "On average over the 39 of our bare AlN films that had both, one-shot HSE06 differs from self-consistent HSE06 by 0.2% in the energy for each area, +0.12 eV (+1.9%) in the ionisation energy and +0.01 eV (+0.3%) in the gap."], "doubts": ["Some of these results are doubtful; see the notes after them."], "thickness_at_the_crystal's_density_nm": 2.48, "r²SCAN+rVV10_phase": "Of the 20 bonds that its middle has as cut, it has broken 0, and it has made 0 new. As vectors they lie 0.05 Å from the crystal's. The coordination there is 4.0. So it keeps its phase.", "energies": {"about": "The film's energy over that of its crystal, for the area of its two faces, so it's their mean.", "excess_energy_J_per_m2": {"r²SCAN+rVV10": 4.15, "r²SCAN": 3.977, "PBEsol": 3.74, "LDA": 3.854, "spread_as_percent_of_the_main_value": 10}, "the_compound's_usual_phase": "wurtzite (P6₃mc)", "the_film's_energy_over_that_phase's_crystal_meV_per_cation": {"r²SCAN+rVV10": 431.7, "r²SCAN": 413.6, "PBEsol": 389.0, "LDA": 400.9}}, "r²SCAN+rVV10_stress": {"about": "The film's stress beyond its crystal's, as the mean of its two faces. It's positive where a face would shrink, and x is along the cell's first axis.", "excess_stress_N_per_m": {"xx": -3.37, "yy": -3.37, "xy": 0.0}}, "r²SCAN+rVV10_polarisation": {"the_crystal's_bound_charge_by_formal_charges": "0.71 e on each face of the cell (136 μC/cm²), positive on the top", "cations'_mean_shift_against_the_anions_along_x_y_and_the_normal_A": {"in_the_crystal": [0.0, 0.0, 0.588], "in_the_film's_middle": [0.0, 0.0, 0.538]}, "about_that_shift": "The film's is the crystal's, plus the mean change in each middle cation's offset from the centre of the 5 anions that are its nearest in the unstrained crystal.", "that_shift_in_the_middle_along_the_crystal's_as_percent_of_it": 91}, "levels_eV": {"the_top's_vacuum_over_the_bottom's": {"r²SCAN+rVV10": -2.41, "r²SCAN": -2.46, "PBEsol": -2.22, "LDA": -2.48}, "a_triplet's_energy_over_this_state_in_r²SCAN+rVV10": "about 1.5. "}, "r²SCAN+rVV10_structure": {"about": "Coordinations are Hoppe's effective ones, with their weighted bond lengths. An anion's charge is Bader's, with its hydrogens'. A face's anions are those down to 1.2 Å under its outer layer of cations.", "space_group_within_0.05_A": "P3m1", "its_cut_leaves_two_like_faces": false, "the_crystal": {"coordination": 4.0, "bond_A": 1.888, "bader_charge_e": 2.42, "anions": ["2 N on 4 cations at 1.89 Å, -2.42 e"]}, "layers_of_cations_from_the_top": {"coordination": [3.0, 4.0, 4.0, 4.0, 4.0, 4.0, 4.0, 4.0, 4.0, 3.8], "bond_A": [1.879, 1.885, 1.883, 1.883, 1.883, 1.883, 1.883, 1.883, 1.874, 1.844], "bader_charge_e": [2.04, 2.42, 2.42, 2.42, 2.42, 2.42, 2.42, 2.42, 2.42, 2.42]}, "spacings_between_them_A": [2.516, 2.47, 2.47, 2.47, 2.469, 2.469, 2.47, 2.474, 2.47], "their_changes_from_the_crystal's_percent": [1.2, -0.6, -0.6, -0.6, -0.6, -0.6, -0.6, -0.4, -0.6], "each_face's_anions_and_any_foreign_ones_inside": {"top": ["1 N on 4 cations at 1.90 Å, -2.55 e"], "bottom": ["1 N on 3 cations at 1.82 Å, -2.02 e"]}, "cell_A": [[3.102, 0.0, 0.0], [1.551, 2.686, 0.0], [0.0, 0.0, 36.6]], "fractional_positions": {"Al": "0.3321 0.3338 0.8087; 0.6654 0.6671 0.7400; 0.3320 0.3337 0.6725; 0.6654 0.6670 0.6050; 0.3321 0.3336 0.5376; 0.6654 0.6669 0.4701; 0.3321 0.3335 0.4026; 0.6654 0.6668 0.3352; 0.3321 0.3334 0.2676; 0.6655 0.6667 0.2001", "N": "0.6654 0.6671 0.7932; 0.3320 0.3338 0.7253; 0.6654 0.6671 0.6578; 0.3321 0.3337 0.5904; 0.6654 0.6670 0.5229; 0.3321 0.3336 0.4554; 0.6654 0.6669 0.3880; 0.3321 0.3335 0.3205; 0.6655 0.6668 0.2541; 0.3322 0.3334 0.1913"}}, "notes_on_the_results": {"doubts": ["The relaxation of the film didn't fully settle, and a force of 0.03 eV/Å is left.", "The gap of the film is closed in r²SCAN+rVV10, so electrons may have moved between its faces or into empty states. Its k-mesh is then too coarse, so its energies and the vacuum's step are unsure, and no band edge is given.", "By formal charges, the crystal's polarisation and any moved ions leave over 11 μC/cm² on each face. So its energy and stress include those of the field and the changed polarisation throughout it, and aren't its faces' own."]}, "run_times": ["a crystal's r²SCAN+rVV10 relaxation in VASP, with steps from PET-MAD (4 atoms): 162 s on 8 vCPUs (AMD EPYC).", "a search of the faces with the learned potential PET-MAD, 2 runs (20 atoms): 364 to 399 s each on 16 vCPUs (Intel Xeon).", "a film's r²SCAN+rVV10 relaxation in VASP, with steps from PET-MAD, 3 runs (20 atoms): 322 to 3,812 s each on 16 vCPUs (AMD EPYC).", "a film's single points in VASP, in r²SCAN+rVV10, r²SCAN, PBEsol and the LDA, with Bader's charges by critic2 (20 atoms): 4,287 s on 16 vCPUs (AMD EPYC).", "a film's r²SCAN+rVV10 single point in VASP, as a triplet (20 atoms): 1,458 s on 16 vCPUs (Intel Xeon).", "a crystal's single points in VASP, in r²SCAN+rVV10, r²SCAN, PBEsol and the LDA, with Bader's charges by critic2, 2 runs (4 atoms): 78 to 229 s each on 8 vCPUs (AMD EPYC).", "a crystal's one-shot HSE06 single point in VASP, after one in r²SCAN+rVV10, 2 runs (4 atoms): 40 to 73 s each on 8 vCPUs (AMD EPYC)."]}